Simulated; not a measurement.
{"material": "NbSn₂ on Cd₂SeTe(110)", "family": "metallic compounds on III–V and II–VI semiconductors", "design": {"semiconductor": "Cd2SeTe", "face": "(110)", "contact": "NbSn2"}, "name": "NbSn₂ on Cd₂SeTe(110)", "semiconductor": "Cd2SeTe", "semiconductor_face": "(110)", "contact": "NbSn2", "contact_structure": "relaxed from COD 1528219", "contact_space_group": "Fddd", "spin": "none, so any magnetic order is left out", "terminating_element": null, "segregated_element": null, "method": "Periodic cells of alternating semiconductor and contact, each with two interfaces and its own orientation of the contact, which takes the strain. The learned potential PET-MAD chose each cell's endings and arrangement. Our DFT code then relaxed all but the semiconductor's middle in r²SCAN (PAW, 480 eV). A barrier joins r²SCAN's Fermi level to the bulk's HSE06 band edges through the electrostatic potential in that middle, with spin–orbit coupling in the valence edge. It and the interface energy are means of the cell's two interfaces. The interface energy is against the bulk semiconductor and the strained contact, whose strain energy is the learned potential's, at the chemical potentials given, which are in the middle of any range that is left free, and against the pure element for any added atoms. That with no reservoir has each cell at the potentials that favour it least, of those that the two crystals allow with the difference between the two mixed elements held as given. A relaxation has settled once its forces are under 0.12 eV/Å and the next step promises under 0.03 eV, or once they are under 0.35 eV/Å and two steps have gained under 0.03 eV.", "check_against_measurements": {"summary": "This method failed its comparison with measurements on such contacts. Against 47 published barriers of cleanly laid contacts on III–V crystals, nearly all pure metals and two on an antimony-covered face, it was 0.30 eV off (root mean square), and 0.19 eV too low on average. The difference between two contacts on one crystal was 0.22 eV off, which is worse than the 0.17 eV of predicting none, though the difference between two semiconductors under one metal did beat that. These compounds, the ordered alloys and interface energies are unchecked. So these values are this method's, and aren't known to be a real contact's.", "properties": {}}, "notes": ["with one cell, the barrier is that of the arrangement found, and another search could give a different one", "every interface is clean and at 0 K; the search lets the outer 3 to 4 Å of each crystal mix, which for a reactive metal can take up most or all of the contact, as that may be only 11 Å thick", "the search is short and can miss the lowest arrangement, and the barriers have no image lowering or band bending", "the k-mesh is shifted to leave out the zone's centre, so states at a band's very edge aren't sampled; a negative barrier means that the Fermi level lies in the band, and its size is rough", "VASP supplied the band edges' small steps from the k-mesh to the true extrema, and the spin–orbit shift", "the two mixed elements' chemical potentials differ as the energies of formation of CdSe and CdTe do, or as nearly as the contact allows", "Cd₂SeTe is an ordered crystal, which stands for the alloy with equal parts", "a parent compound's calculated gap is 0.2 to 0.4 eV too narrow, so this crystal's is probably narrower than the real alloy's", "the comparison with measurements above has no II–VI crystal; in a separate one, electron barriers on ZnS, ZnTe and CdTe were nearly 0.4 eV too low"], "caution": "Some of these results are doubtful; see the notes after them.", "electron_barrier_eV": 0.12, "hole_barrier_eV": 0.97, "hse06_band_gap_eV": 1.1, "interface_energy_J_per_m2": 0.78, "interface_energy_with_no_reservoir_J_per_m2": 0.85, "values_are": "means over the cells", "cells_without_a_result": 0, "barrier_standard_error_eV": 0.14, "barrier_standard_error_is": "from the 0.14 eV by which such a contact's cells usually scatter", "chemical_potentials_against_the_elements_eV": {"Cd": -0.55, "Se": -0.95, "Te": -0.55, "Nb": -0.3, "Sn": -0.15}, "cells": [{"contact_face": "(111)", "contact_strains_percent": [4.9, -4.0], "area_angstrom2": 113.9, "formula": "Cd51Nb24Se25Sn51Te27", "electron_barrier_eV": 0.12, "hole_barrier_eV": 0.97, "interface_energy_J_per_m2": 0.78, "rough_electron_barriers_at_the_semiconductors_upper_and_lower_faces_from_the_field_in_its_middle_eV": [0.18, 0.07], "k_mesh": [4, 4, 1], "largest_force_eV_per_angstrom": 0.098, "relaxation_settled": true, "thickest_mixed_layer_angstrom": 0.2, "contact_atoms": 75, "contact_atoms_over_3.6_angstrom_from_the_semiconductors": 50, "structure_from_the_learned_potential": {"lattice_angstrom": [[9.002, 6.324, 0.0], [-9.002, 6.324, 0.0], [-2.286, 1.905, 43.815]], "species": ["Sn", "Sn", "Nb", "Nb", "Sn", "Nb", "Nb", "Sn", "Sn", "Sn", "Nb", "Sn", "Nb", "Sn", "Sn", "Sn", "Sn", "Sn", "Se", "Te", "Cd", "Te", "Te", "Cd", "Cd", "Te", "Cd", "Cd", "Se", "Cd", "Se", "Cd", "Cd", "Se", "Se", "Te", "Te", "Te", "Cd", "Te", "Cd", "Cd", "Cd", "Se", "Cd", "Se", "Cd", "Se", "Cd", "Se", "Cd", "Cd", "Te", "Cd", "Te", "Cd", "Te", "Cd", "Te", "Se", "Cd", "Se", "Cd", "Se", "Cd", "Se", "Cd", "Cd", "Te", "Cd", "Te", "Cd", "Te", "Cd", "Te", "Se", "Cd", "Se", "Cd", "Se", "Cd", "Se", "Cd", "Cd", "Te", "Cd", "Te", "Cd", "Te", "Cd", "Te", "Se", "Cd", "Se", "Cd", "Se", "Cd", "Se", "Cd", "Te", "Cd", "Cd", "Cd", "Cd", "Te", "Te", "Te", "Cd", "Se", "Se", "Cd", "Se", "Se", "Cd", "Cd", "Cd", "Te", "Te", "Cd", "Sn", "Cd", "Te", "Sn", "Sn", "Sn", "Sn", "Nb", "Sn", "Nb", "Sn", "Sn", "Nb", "Nb", "Nb", "Nb", "Sn", "Sn", "Sn", "Nb", "Nb", "Sn", "Sn", "Sn", "Sn", "Sn", "Sn", "Sn", "Sn", "Sn", "Sn", "Sn", "Sn", "Nb", "Nb", "Sn", "Sn", "Nb", "Nb", "Nb", "Nb", "Sn", "Sn", "Nb", "Nb", "Sn", "Sn", "Sn", "Sn", "Sn", "Sn", "Sn", "Sn", "Sn", "Sn", "Sn", "Sn", "Nb", "Nb"], "cartesian_positions_angstrom": [[1.394, 9.306, -17.991], [-3.127, 6.151, -17.817], [-1.185, 10.753, -17.769], [-3.41, 9.155, -17.767], [2.942, 4.268, -17.701], [-5.702, 7.668, -17.7], [-7.882, 5.932, -17.64], [-1.486, 1.086, -17.497], [4.313, 7.54, -16.497], [-1.088, 8.055, -16.46], [-3.014, 3.451, -16.347], [-5.494, 4.917, -16.371], [1.483, 6.667, -16.345], [-0.337, 4.409, -16.148], [1.184, 1.861, -15.74], [5.996, 4.93, -15.668], [0.046, 11.158, -15.195], [-4.719, 8.845, -15.193], [2.632, 5.153, -14.474], [1.727, 8.803, -14.279], [-3.797, 5.229, -13.936], [-2.447, 2.09, -13.657], [-2.289, 7.733, -13.544], [0.202, 6.244, -13.524], [4.838, 6.184, -13.301], [-6.741, 7.526, -13.113], [8.601, 6.464, -12.957], [2.18, 9.656, -11.469], [-4.567, 4.771, -11.331], [2.228, 3.398, -11.363], [0.007, 4.861, -11.246], [-2.289, 9.423, -11.228], [-2.269, 3.412, -11.142], [4.572, 4.704, -11.123], [-0.13, 10.996, -11.008], [2.276, 7.951, -9.178], [2.223, 1.641, -9.05], [-2.209, 1.602, -9.01], [-4.594, 6.206, -9.016], [-2.284, 7.812, -8.953], [0.052, 6.255, -8.933], [4.526, 6.264, -8.935], [-8.962, 6.221, -8.822], [-4.526, 4.734, -6.768], [2.27, 9.523, -6.803], [0.005, 10.997, -6.684], [-2.28, 9.58, -6.752], [0.013, 4.737, -6.742], [-2.262, 3.287, -6.738], [4.491, 4.75, -6.742], [2.255, 3.244, -6.75], [-4.501, 6.213, -4.5], [2.25, 7.905, -4.5], [0.0, 12.537, -4.5], [-2.25, 7.905, -4.5], [0.0, 6.213, -4.5], [6.751, 7.905, -4.5], [4.501, 6.213, -4.5], [-6.751, 7.905, -4.5], [-4.501, 4.744, -2.25], [2.25, 9.598, -2.25], [0.0, 11.068, -2.25], [-2.25, 9.598, -2.25], [0.0, 4.744, -2.25], [-2.25, 3.273, -2.25], [4.501, 4.744, -2.25], [2.25, 3.273, -2.25], [-4.501, 6.213, 0.0], [2.25, 7.905, 0.0], [0.0, 12.537, 0.0], [-2.25, 7.905, 0.0], [0.0, 6.213, 0.0], [6.751, 7.905, 0.0], [4.501, 6.213, 0.0], [-6.751, 7.905, 0.0], [-4.501, 4.744, 2.25], [2.25, 9.598, 2.25], [0.0, 11.068, 2.25], [-2.25, 9.598, 2.25], [0.0, 4.744, 2.25], [-2.25, 3.273, 2.25], [4.501, 4.744, 2.25], [2.25, 3.273, 2.25], [-4.501, 6.213, 4.5], [2.25, 7.905, 4.5], [0.0, 12.537, 4.5], [-2.25, 7.905, 4.5], [0.0, 6.213, 4.5], [6.751, 7.905, 4.5], [4.501, 6.213, 4.5], [-6.751, 7.905, 4.5], [-4.503, 4.744, 6.716], [2.256, 9.539, 6.776], [0.007, 11.03, 6.732], [-2.235, 9.545, 6.802], [0.023, 4.796, 6.8], [-2.218, 3.35, 6.677], [4.47, 4.654, 6.693], [2.199, 3.212, 6.795], [6.663, 7.81, 8.771], [-4.446, 6.316, 8.854], [0.102, 6.314, 9.048], [4.34, 6.204, 8.835], [-0.079, 12.521, 8.942], [-6.783, 7.84, 9.08], [2.274, 8.072, 9.152], [-2.202, 7.957, 9.165], [-2.275, 3.163, 10.949], [-4.426, 4.777, 11.051], [4.511, 4.731, 11.097], [2.398, 3.173, 11.326], [0.018, 4.51, 11.142], [-0.184, 11.309, 11.327], [2.186, 10.06, 11.53], [-2.184, 9.51, 11.534], [3.781, 6.581, 12.829], [1.195, 7.737, 12.791], [6.263, 8.007, 13.284], [-3.992, 5.342, 13.6], [0.608, 4.41, 13.85], [-1.061, 11.926, 13.893], [-5.426, 8.052, 13.979], [-2.255, 8.75, 14.278], [-6.988, 5.082, 14.578], [-1.176, 6.177, 15.306], [3.667, 8.954, 15.413], [1.895, 6.675, 15.327], [4.415, 5.322, 15.443], [-2.545, 3.575, 15.464], [-0.068, 2.123, 15.523], [0.4, 9.103, 16.35], [-2.175, 10.58, 16.517], [-6.621, 7.371, 16.551], [-4.34, 8.888, 16.555], [0.172, 12.072, 16.612], [-4.075, 5.864, 16.625], [2.046, 4.044, 16.867], [6.516, 7.171, 16.922], [-3.938, 3.224, 17.87], [0.499, 6.429, 17.777], [-6.553, 4.661, 18.004], [-2.033, 7.909, 18.01], [3.237, 7.266, 18.038], [-1.209, 4.101, 18.065], [4.961, 4.638, 18.757], [0.472, 1.455, 18.789], [-0.863, 11.11, 19.182], [-5.35, 7.965, 19.192], [0.789, 8.493, 19.945], [-3.712, 5.313, 19.995], [6.101, 7.902, 20.032], [1.593, 4.751, 19.988], [3.524, 9.359, 20.195], [-0.978, 6.211, 20.167], [-2.489, 8.552, 21.181], [-6.97, 5.396, 21.194], [3.932, 3.704, 21.337], [-0.562, 0.534, 21.35], [6.229, 5.206, 21.367], [1.731, 2.044, 21.379], [3.621, 6.676, 21.558], [-0.861, 3.518, 21.567], [-2.394, 5.876, 22.596], [2.1, 9.037, 22.571], [-4.953, 7.348, 22.774], [-0.455, 10.489, 22.724], [-4.187, 3.616, 22.819], [0.327, 6.785, 22.77], [6.556, 7.303, 23.511], [2.022, 4.092, 23.494], [0.718, 1.112, 23.969], [5.232, 4.285, 23.934], [-6.66, 4.827, 24.739], [-2.169, 7.941, 24.798], [-1.355, 4.188, 24.713], [3.186, 7.416, 24.725], [-3.932, 5.671, 24.995], [0.56, 8.833, 24.954]]}, "structure_relaxed_in_r2scan": {"lattice_angstrom": [[9.002, 6.324, 0.0], [-9.002, 6.324, 0.0], [-2.313, 1.919, 43.856]], "species": ["Sn", "Sn", "Nb", "Nb", "Sn", "Nb", "Nb", "Sn", "Sn", "Sn", "Nb", "Sn", "Nb", "Sn", "Sn", "Sn", "Sn", "Sn", "Se", "Te", "Cd", "Te", "Te", "Cd", "Cd", "Te", "Cd", "Cd", "Se", "Cd", "Se", "Cd", "Cd", "Se", "Se", "Te", "Te", "Te", "Cd", "Te", "Cd", "Cd", "Cd", "Se", "Cd", "Se", "Cd", "Se", "Cd", "Se", "Cd", "Cd", "Te", "Cd", "Te", "Cd", "Te", "Cd", "Te", "Se", "Cd", "Se", "Cd", "Se", "Cd", "Se", "Cd", "Cd", "Te", "Cd", "Te", "Cd", "Te", "Cd", "Te", "Se", "Cd", "Se", "Cd", "Se", "Cd", "Se", "Cd", "Cd", "Te", "Cd", "Te", "Cd", "Te", "Cd", "Te", "Se", "Cd", "Se", "Cd", "Se", "Cd", "Se", "Cd", "Te", "Cd", "Cd", "Cd", "Cd", "Te", "Te", "Te", "Cd", "Se", "Se", "Cd", "Se", "Se", "Cd", "Cd", "Cd", "Te", "Te", "Cd", "Sn", "Cd", "Te", "Sn", "Sn", "Sn", "Sn", "Nb", "Sn", "Nb", "Sn", "Sn", "Nb", "Nb", "Nb", "Nb", "Sn", "Sn", "Sn", "Nb", "Nb", "Sn", "Sn", "Sn", "Sn", "Sn", "Sn", "Sn", "Sn", "Sn", "Sn", "Sn", "Sn", "Nb", "Nb", "Sn", "Sn", "Nb", "Nb", "Nb", "Nb", "Sn", "Sn", "Nb", "Nb", "Sn", "Sn", "Sn", "Sn", "Sn", "Sn", "Sn", "Sn", "Sn", "Sn", "Sn", "Sn", "Nb", "Nb"], "cartesian_positions_angstrom": [[1.418, 9.313, -17.979], [-3.112, 6.149, -17.828], [-1.18, 10.77, -17.806], [-3.423, 9.16, -17.801], [2.957, 4.282, -17.67], [-5.703, 7.677, -17.728], [-7.864, 5.946, -17.647], [-1.464, 1.092, -17.463], [4.279, 7.574, -16.493], [-1.101, 8.079, -16.444], [-3.041, 3.462, -16.361], [-5.477, 4.923, -16.371], [1.456, 6.662, -16.324], [-0.338, 4.424, -16.194], [1.183, 1.878, -15.756], [6.003, 4.908, -15.688], [0.049, 11.158, -15.2], [-4.718, 8.858, -15.18], [2.612, 5.203, -14.451], [1.637, 8.787, -14.251], [-3.827, 5.257, -13.929], [-2.417, 2.084, -13.655], [-2.275, 7.726, -13.533], [0.153, 6.172, -13.503], [4.852, 6.185, -13.299], [-6.715, 7.496, -13.126], [8.615, 6.436, -12.952], [2.183, 9.684, -11.472], [-4.556, 4.771, -11.298], [2.257, 3.357, -11.373], [0.031, 4.811, -11.212], [-2.286, 9.432, -11.239], [-2.272, 3.402, -11.152], [4.576, 4.707, -11.114], [-0.129, 10.995, -10.979], [2.278, 7.952, -9.179], [2.239, 1.635, -9.032], [-2.214, 1.604, -9.0], [-4.582, 6.193, -9.008], [-2.275, 7.806, -8.956], [0.059, 6.242, -8.937], [4.524, 6.256, -8.933], [-8.963, 6.23, -8.817], [-4.525, 4.731, -6.752], [2.267, 9.53, -6.814], [0.007, 10.999, -6.676], [-2.273, 9.58, -6.768], [0.017, 4.738, -6.732], [-2.26, 3.296, -6.745], [4.5, 4.748, -6.732], [2.261, 3.258, -6.753], [-4.501, 6.213, -4.5], [2.25, 7.905, -4.5], [0.0, 12.537, -4.5], [-2.25, 7.905, -4.5], [0.0, 6.213, -4.5], [6.751, 7.905, -4.5], [4.501, 6.213, -4.5], [-6.751, 7.905, -4.5], [-4.501, 4.744, -2.25], [2.25, 9.598, -2.25], [0.0, 11.068, -2.25], [-2.25, 9.598, -2.25], [0.0, 4.744, -2.25], [-2.25, 3.273, -2.25], [4.501, 4.744, -2.25], [2.25, 3.273, -2.25], [-4.501, 6.213, 0.0], [2.25, 7.905, 0.0], [0.0, 12.537, 0.0], [-2.25, 7.905, 0.0], [0.0, 6.213, 0.0], [6.751, 7.905, 0.0], [4.501, 6.213, 0.0], [-6.751, 7.905, 0.0], [-4.501, 4.744, 2.25], [2.25, 9.598, 2.25], [0.0, 11.068, 2.25], [-2.25, 9.598, 2.25], [0.0, 4.744, 2.25], [-2.25, 3.273, 2.25], [4.501, 4.744, 2.25], [2.25, 3.273, 2.25], [-4.501, 6.213, 4.5], [2.25, 7.905, 4.5], [0.0, 12.537, 4.5], [-2.25, 7.905, 4.5], [0.0, 6.213, 4.5], [6.751, 7.905, 4.5], [4.501, 6.213, 4.5], [-6.751, 7.905, 4.5], [-4.499, 4.744, 6.703], [2.256, 9.556, 6.776], [0.007, 11.034, 6.718], [-2.235, 9.554, 6.816], [0.02, 4.799, 6.787], [-2.215, 3.352, 6.69], [4.472, 4.657, 6.678], [2.198, 3.228, 6.8], [6.674, 7.808, 8.775], [-4.443, 6.33, 8.834], [0.083, 6.314, 9.042], [4.35, 6.202, 8.832], [-0.068, 12.505, 8.944], [-6.781, 7.848, 9.072], [2.267, 8.061, 9.124], [-2.205, 7.976, 9.176], [-2.273, 3.188, 10.943], [-4.451, 4.757, 11.0], [4.524, 4.728, 11.064], [2.398, 3.181, 11.336], [0.014, 4.52, 11.116], [-0.153, 11.312, 11.321], [2.177, 10.014, 11.511], [-2.183, 9.523, 11.592], [3.8, 6.553, 12.829], [1.198, 7.711, 12.788], [6.314, 7.991, 13.277], [-4.066, 5.286, 13.548], [0.763, 4.388, 13.808], [-1.056, 11.888, 13.901], [-5.399, 8.106, 13.977], [-2.262, 8.674, 14.328], [-6.998, 5.058, 14.668], [-1.116, 6.116, 15.293], [3.708, 8.934, 15.367], [1.95, 6.667, 15.326], [4.433, 5.281, 15.401], [-2.529, 3.584, 15.441], [-0.038, 2.115, 15.493], [0.391, 9.102, 16.333], [-2.168, 10.554, 16.535], [-6.609, 7.335, 16.586], [-4.353, 8.897, 16.577], [0.138, 12.075, 16.648], [-4.079, 5.861, 16.545], [2.056, 4.039, 16.88], [6.517, 7.152, 16.906], [-3.9, 3.221, 17.812], [0.524, 6.45, 17.736], [-6.534, 4.685, 18.018], [-2.065, 7.88, 18.005], [3.238, 7.309, 18.009], [-1.181, 4.104, 18.04], [4.989, 4.596, 18.774], [0.463, 1.482, 18.786], [-0.864, 11.1, 19.206], [-5.356, 7.927, 19.209], [0.779, 8.48, 19.932], [-3.737, 5.321, 19.988], [6.112, 7.889, 20.005], [1.602, 4.766, 19.966], [3.51, 9.356, 20.205], [-0.992, 6.202, 20.162], [-2.491, 8.547, 21.19], [-6.974, 5.404, 21.178], [3.925, 3.698, 21.337], [-0.57, 0.54, 21.369], [6.218, 5.209, 21.382], [1.714, 2.052, 21.4], [3.606, 6.682, 21.574], [-0.892, 3.524, 21.585], [-2.398, 5.893, 22.621], [2.088, 9.055, 22.58], [-4.986, 7.355, 22.836], [-0.497, 10.491, 22.772], [-4.199, 3.653, 22.817], [0.349, 6.785, 22.756], [6.555, 7.291, 23.522], [1.997, 4.127, 23.502], [0.694, 1.147, 23.986], [5.196, 4.28, 23.949], [-6.65, 4.797, 24.749], [-2.182, 7.917, 24.843], [-1.35, 4.226, 24.743], [3.15, 7.444, 24.754], [-3.956, 5.683, 25.053], [0.52, 8.854, 25.005]]}}], "notes_on_the_results": {"notes": ["at electron barriers under 0.14 eV the Fermi level is inside r²SCAN's own conduction band, whose electrons may hold the barrier up", "the search could add or remove atoms at the chemical potentials given, as if from a reservoir, and the interface energy includes what that gained; had the two crystals been their only source, with pure elements left over or the alloy's proportions shifted, the same cells would give 0.85 J/m², or less if those elements reacted in turn"]}, "run_times": ["structure search with the learned potential PET-MAD (178 atoms): 975 s on 16 vCPUs (AMD EPYC).", "r²SCAN relaxation in our DFT code (178 atoms): 351 s on 60 vCPUs (Intel Xeon).", "r²SCAN single point in our DFT code (178 atoms): 2,766 s on 60 vCPUs (Intel Xeon)."]}